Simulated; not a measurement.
{"material": "AgTaO₃/AgNbO₃ on AgNbO₃(001)", "family": "junctions of perovskite oxides", "design": {"substrate": "AgNbO3", "face": "001", "first": "AgTaO3", "second": "AgNbO3"}, "junction": "AgTaO₃/AgNbO₃ on AgNbO₃(001)", "structure": "perovskite", "substrate": "AgNbO₃", "face": "(001)", "method": {"program": "dft", "version": "0.2.0 for most permittivities and relaxations of superlattices", "settings": "PAW at 520 eV. Each layer is relaxed in r²SCAN as a strained bulk crystal. Its band edges are those of a dielectric-dependent hybrid, which is PBE0 with its share of exact exchange set once to the inverse of the layer's electronic permittivity in r²SCAN. r²SCAN adds the shifts from a finer k-mesh and from spin–orbit coupling. The potentials at the atoms of an r²SCAN superlattice line up the two layers, whose middles are held while the interfaces relax, and the barriers are the mean of its two interfaces'."}, "check_against_measurements": {"summary": "The barrier for holes was compared with five measured junctions (Schafranek et al., 2011; Treske et al., 2015; Baniecki et al., 2017; Kim et al., 2019; Hoffmann et al., 2026), which are too few for a verdict. Two of the five are photoemission values that their authors think 0.3 and 0.4 eV too small, and two more junctions were left out since laboratories disagree. Its mean error was 0.58 eV in a value, more than the measured values' mean size of 0.34 eV, and 0.43 eV in a change between two junctions, which beats predicting no change (0.73 eV) only through one of the five. Two barriers calculated as 1.1 eV were measured as 0.16 and 0.30 eV, and one calculated as −0.54 eV as 0.15 eV. HSE06, which hadn't been chosen beforehand, did better on the same five, with 0.37 eV in a value and 0.16 eV in a change. The barrier for electrons did worse than predicting no change, with a mean error of 1.2 eV on six junctions, whose values were derived from valence offsets and gaps, or from tunnelling fits that their authors call underestimates (Kim et al., 2017 and 2019; Cho et al., 2021). Alloys and the gaps are unchecked.", "properties": {"barrier for holes": {"bar": "missed, with too few cases, an error in a change of 0.43 eV, against a bar of 0.35 and 0.73 for predicting no change, and an error in a value of 0.58 eV, against a bar of 0.17", "least_change_taken_as_resolved": "0.75 eV"}}, "failed": {"barrier for electrons": "an error in a change of 0.83 eV, against a bar of 0.13 and 0.27 for predicting no change"}}, "warnings": "An alloy is one small ordered cell, the interfaces are undoped, and the atoms don't vibrate. Whether a layer could be grown, or would relax its strain, separate or take another structure, is untested. Each bulk layer keeps a centre of inversion, so a ferroelectric is calculated unpolarised. The superlattice's free planes can polarise. In five junctions with a titanate, barring their moves in the plane changed the r²SCAN line-up by up to 0.05 eV. Relaxed in the DFT code's r²SCAN, eleven alloys' lattice constants lay from 0.1% below to 0.8% above the interpolated ones, so an alloy's strains can be out by that much. Two B cations in equal amounts are in rock-salt order, whose gap may be far from a random alloy's. The layers share an AO plane at one interface and a BO₂ plane at the other, and the barriers are the mean of the two. Those planes leave no charge even where the cations' valences differ, so any electron gas is left out.", "definitions": "The barrier for electrons is the second layer's conduction edge less the first's, and that for holes is the first's valence edge less the second's. Of the four methods, the last is the result, and the only one that the check against measurements speaks of. The substrate only sets the lattice in the plane. Strain is positive under tension, against a lattice that in an alloy is interpolated linearly between calculated ones.", "barriers_from_the_first_layer_into_the_second_eV": {"r²SCAN": {"electrons": -0.698, "holes": -0.076}, "HSE06": {"electrons": -0.792, "holes": -0.077}, "dielectric-dependent hybrid": {"electrons": -0.841, "holes": -0.262}, "that hybrid with spin–orbit coupling": {"electrons": -0.823, "holes": -0.239}}, "calculated_alignment": "straddling (type I)", "layers": [{"material": "AgTaO₃", "is_an_ordered_model_of_an_alloy": false, "strains_along_the_cell_vectors_in_the_plane_percent": [0.02, 0.02], "principal_strains_in_the_plane_percent": [0.02, 0.02], "strain_along_the_growth_percent": 0.06, "mean_bonds_A": {"Ta–O": 1.99}, "mean_B_O_B_angles_degrees": {"in the plane": 161.4, "across the plane": 162.2}, "electronic_permittivity_r2scan": 5.93, "share_of_exact_exchange": 0.169, "orbitals_of_the_edges_r2scan": {"valence": {"O 2p": 0.436, "Ag 4d": 0.559}, "conduction": {"Ta 5d": 1.0}}, "gap_eV": {"r²SCAN": 2.313, "HSE06": 3.42, "dielectric-dependent hybrid": 3.431, "that hybrid with spin–orbit coupling": 3.325}, "structure_before_relaxing_A": {"symbols": ["O", "O", "O", "O", "O", "O", "O", "O", "O", "O", "O", "O", "Ta", "Ta", "Ta", "Ta", "Ag", "Ag", "Ag", "Ag"], "cell": [[5.555, 0.0, 0.0], [0.0, 5.555, 0.0], [0.0, 0.0, 7.853152]], "positions": [[1.249875, 1.527625, -0.196342], [4.027375, 1.249875, 0.196342], [1.527625, 4.305125, -0.196342], [4.305125, 4.027375, 0.196342], [0.277731, 0.0, 1.963288], [2.499769, 2.7775, 1.963288], [1.527625, 1.249875, 4.122918], [4.305125, 1.527625, 3.730233], [1.249875, 4.027375, 4.122918], [4.027375, 4.305125, 3.730233], [-0.277731, 0.0, 5.889864], [3.055231, 2.7775, 5.889864], [0.0, 0.0, 0.0], [2.7775, 2.7775, 0.0], [0.0, 0.0, 3.926576], [2.7775, 2.7775, 3.926576], [2.7775, 0.0, 1.963288], [0.0, 2.7775, 1.963288], [2.7775, 0.0, 5.889864], [0.0, 2.7775, 5.889864]]}, "structure_after_relaxing_A": {"symbols": ["O", "O", "O", "O", "O", "O", "O", "O", "O", "O", "O", "O", "Ta", "Ta", "Ta", "Ta", "Ag", "Ag", "Ag", "Ag"], "cell": [[5.555, 0.0, 0.0], [0.0, 5.555, 0.0], [0.0, 0.131124, 7.858673]], "positions": [[1.22009, 1.687168, 7.641133], [3.99759, 1.221456, 0.21754], [1.55741, 4.464668, 7.641133], [4.33491, 3.998956, 0.21754], [0.307633, 0.032781, 1.964668], [2.469867, 2.810281, 1.964668], [1.55741, 1.287018, 4.146876], [4.33491, 1.621606, 3.711796], [1.22009, 4.064518, 4.146876], [3.99759, 4.399106, 3.711796], [5.247367, 0.098343, 5.894005], [3.085133, 2.875843, 5.894005], [0.0, -0.0, 0.0], [2.7775, 2.7775, -0.0], [0.0, 0.065562, 3.929336], [2.7775, 2.843062, 3.929336], [2.76983, 0.032781, 1.964668], [0.00767, 2.810281, 1.964668], [2.78517, 0.098343, 5.894005], [-0.00767, 2.875843, 5.894005]]}}, {"material": "AgNbO₃", "is_an_ordered_model_of_an_alloy": false, "strains_along_the_cell_vectors_in_the_plane_percent": [0.0, 0.0], "principal_strains_in_the_plane_percent": [-0.0, -0.0], "strain_along_the_growth_percent": 0.13, "mean_bonds_A": {"Nb–O": 1.994}, "mean_B_O_B_angles_degrees": {"in the plane": 159.8, "across the plane": 162.0}, "electronic_permittivity_r2scan": 7.18, "share_of_exact_exchange": 0.139, "orbitals_of_the_edges_r2scan": {"valence": {"O 2p": 0.429, "Ag 4d": 0.57}, "conduction": {"Nb 4d": 0.999}}, "gap_eV": {"r²SCAN": 1.54, "HSE06": 2.551, "dielectric-dependent hybrid": 2.328, "that hybrid with spin–orbit coupling": 2.263}, "structure_before_relaxing_A": {"symbols": ["O", "O", "O", "O", "O", "O", "O", "O", "O", "O", "O", "O", "Nb", "Nb", "Nb", "Nb", "Ag", "Ag", "Ag", "Ag"], "cell": [[5.555, 0.0, 0.0], [0.0, 5.555, 0.0], [0.0, 0.0, 7.856]], "positions": [[1.249875, 1.527625, -0.196399], [4.027375, 1.249875, 0.196399], [1.527625, 4.305125, -0.196399], [4.305125, 4.027375, 0.196399], [0.277752, 0.0, 1.964], [2.499748, 2.7775, 1.964], [1.249875, 1.527625, 4.124399], [4.027375, 1.249875, 3.731601], [1.527625, 4.305125, 4.124399], [4.305125, 4.027375, 3.731601], [-0.277752, 0.0, 5.892], [3.055252, 2.7775, 5.892], [0.0, 0.0, 0.0], [2.7775, 2.7775, 0.0], [0.0, 0.0, 3.928], [2.7775, 2.7775, 3.928], [2.7775, 0.0, 1.964], [0.0, 2.7775, 1.964], [2.7775, 0.0, 5.892], [0.0, 2.7775, 5.892]]}, "structure_after_relaxing_A": {"symbols": ["O", "O", "O", "O", "O", "O", "O", "O", "O", "O", "O", "O", "Nb", "Nb", "Nb", "Nb", "Ag", "Ag", "Ag", "Ag"], "cell": [[5.555, 0.0, 0.0], [0.0, 5.555, 0.0], [0.0, 0.0, 7.865881]], "positions": [[1.192891, 1.581412, 7.648283], [3.970391, 1.196088, 0.217598], [1.584609, 4.358912, 7.648283], [4.362109, 3.973588, 0.217598], [0.306231, 0.05318, 1.96647], [2.471269, 2.83068, 1.96647], [1.192891, 1.581412, 4.150538], [3.970391, 1.196088, 3.715343], [1.584609, 4.358912, 4.150538], [4.362109, 3.973588, 3.715343], [5.248769, -0.05318, 5.899411], [3.083731, 2.72432, 5.899411], [0.0, -0.0, 0.0], [2.7775, 2.7775, 0.0], [0.0, -0.0, 3.932941], [2.7775, 2.7775, 3.932941], [2.779173, -0.045873, 1.96647], [-0.001673, 2.731627, 1.96647], [2.775827, 0.045873, 5.899411], [0.001673, 2.823373, 5.899411]]}}], "superlattice": {"thicknesses_A": {"AgNbO₃": 21.6, "AgTaO₃": 25.5}, "atoms_held": [1, 3, 6, 8, 11, 14, 17, 20, 23, 26, 29, 31, 34, 36, 39, 42, 45, 48, 51, 53, 56, 59, 63, 66, 70, 73, 76, 79, 82, 85, 89, 92, 95, 98, 102, 105, 108, 111, 115, 118], "structure_before_relaxing_A": {"symbols": ["O", "O", "O", "O", "O", "O", "O", "O", "O", "O", "O", "O", "O", "O", "O", "O", "O", "O", "O", "O", "O", "O", "O", "O", "O", "O", "O", "O", "O", "O", "O", "O", "O", "Nb", "Nb", "Nb", "Nb", "Nb", "Nb", "Nb", "Nb", "Nb", "Nb", "Nb", "Ag", "Ag", "Ag", "Ag", "Ag", "Ag", "Ag", "Ag", "Ag", "Ag", "Ag", "O", "O", "O", "O", "O", "O", "O", "O", "O", "O", "O", "O", "O", "O", "O", "O", "O", "O", "O", "O", "O", "O", "O", "O", "O", "O", "O", "O", "O", "O", "O", "O", "O", "O", "O", "O", "O", "O", "O", "Ta", "Ta", "Ta", "Ta", "Ta", "Ta", "Ta", "Ta", "Ta", "Ta", "Ta", "Ta", "Ta", "Ag", "Ag", "Ag", "Ag", "Ag", "Ag", "Ag", "Ag", "Ag", "Ag", "Ag", "Ag", "Ag"], "cell": [[5.555, 0.0, 0.0], [0.0, 5.555, 0.0], [0.0, 0.426153, 47.17186]], "positions": [[1.192891, 2.007565, 46.954262], [1.192891, 1.581412, 7.648283], [1.192891, 1.581412, 15.514164], [3.970391, 1.196088, 8.083479], [3.970391, 1.196088, 15.94936], [1.584609, 4.785065, 46.954262], [1.584609, 4.358912, 7.648283], [1.584609, 4.358912, 15.514164], [4.362109, 3.973588, 8.083479], [4.362109, 3.973588, 15.94936], [0.306231, 0.05318, 1.96647], [0.306231, 5.60818, 9.832351], [0.306231, 5.60818, 17.698232], [2.471269, 2.83068, 1.96647], [2.471269, 2.83068, 9.832351], [2.471269, 2.83068, 17.698232], [1.192891, 1.581412, 4.150538], [1.192891, 1.581412, 12.016419], [1.192891, 1.581412, 19.8823], [3.970391, 1.196088, 3.715343], [3.970391, 1.196088, 11.581224], [3.970391, 1.196088, 19.447105], [1.584609, 4.358912, 4.150538], [1.584609, 4.358912, 12.016419], [1.584609, 4.358912, 19.8823], [4.362109, 3.973588, 3.715343], [4.362109, 3.973588, 11.581224], [4.362109, 3.973588, 19.447105], [5.248769, 5.50182, 5.899411], [5.248769, 5.50182, 13.765292], [3.083731, 2.72432, 5.899411], [3.083731, 2.72432, 13.765292], [3.083731, 2.72432, 21.631173], [0.0, 0.0, -0.0], [0.0, 5.555, 7.865881], [0.0, 5.555, 15.731762], [2.7775, 2.7775, 7.865881], [2.7775, 2.7775, 15.731762], [0.0, 5.555, 3.932941], [0.0, 5.555, 11.798822], [0.0, 5.555, 19.664703], [2.7775, 2.7775, 3.932941], [2.7775, 2.7775, 11.798822], [2.7775, 2.7775, 19.664703], [2.779173, 5.509127, 1.96647], [2.779173, 5.509127, 9.832351], [2.779173, 5.509127, 17.698232], [5.553327, 2.731627, 1.96647], [5.553327, 2.731627, 9.832351], [5.553327, 2.731627, 17.698232], [2.775827, 5.600873, 5.899411], [2.775827, 5.600873, 13.765292], [0.001673, 2.823373, 5.899411], [0.001673, 2.823373, 13.765292], [0.001673, 2.823373, 21.631173], [1.22009, 1.588825, 23.378301], [1.22009, 1.719949, 31.236974], [1.22009, 1.851073, 39.095647], [3.99759, 1.254237, 23.813381], [3.99759, 1.385361, 31.672054], [3.99759, 1.516485, 39.530727], [3.99759, 1.221456, 0.21754], [1.55741, 4.366325, 23.378301], [1.55741, 4.497449, 31.236974], [1.55741, 4.628573, 39.095647], [4.33491, 4.031737, 23.813381], [4.33491, 4.162861, 31.672054], [4.33491, 4.293985, 39.530727], [4.33491, 3.998956, 0.21754], [0.307633, 5.620562, 25.560509], [0.307633, 5.751686, 33.419182], [0.307633, 5.88281, 41.277855], [2.469867, 2.843062, 25.560509], [2.469867, 2.974186, 33.419182], [2.469867, 3.10531, 41.277855], [1.55741, 1.319799, 27.742717], [1.55741, 1.450923, 35.60139], [1.55741, 1.582047, 43.460063], [4.33491, 1.654387, 27.307637], [4.33491, 1.785511, 35.16631], [4.33491, 1.916635, 43.024983], [1.22009, 4.097299, 27.742717], [1.22009, 4.228423, 35.60139], [1.22009, 4.359547, 43.460063], [3.99759, 4.431887, 27.307637], [3.99759, 4.563011, 35.16631], [3.99759, 4.694135, 43.024983], [5.247367, 5.555, 21.631173], [5.247367, 5.686124, 29.489846], [5.247367, 5.817248, 37.348519], [5.247367, 5.948372, 45.207192], [3.085133, 2.908624, 29.489846], [3.085133, 3.039748, 37.348519], [3.085133, 3.170872, 45.207192], [0.0, 5.587781, 23.595841], [0.0, 5.718905, 31.454514], [0.0, 5.850029, 39.313187], [2.7775, 2.810281, 23.595841], [2.7775, 2.941405, 31.454514], [2.7775, 3.072529, 39.313187], [2.7775, 2.7775, 0.0], [0.0, 5.653343, 27.525177], [0.0, 5.784467, 35.38385], [0.0, 5.915591, 43.242523], [2.7775, 2.875843, 27.525177], [2.7775, 3.006967, 35.38385], [2.7775, 3.138091, 43.242523], [2.76983, 5.620562, 25.560509], [2.76983, 5.751686, 33.419182], [2.76983, 5.88281, 41.277855], [0.00767, 2.843062, 25.560509], [0.00767, 2.974186, 33.419182], [0.00767, 3.10531, 41.277855], [2.78517, 5.555, 21.631173], [2.78517, 5.686124, 29.489846], [2.78517, 5.817248, 37.348519], [2.78517, 5.948372, 45.207192], [5.54733, 2.908624, 29.489846], [5.54733, 3.039748, 37.348519], [5.54733, 3.170872, 45.207192]]}, "structure_after_relaxing_A": {"symbols": ["O", "O", "O", "O", "O", "O", "O", "O", "O", "O", "O", "O", "O", "O", "O", "O", "O", "O", "O", "O", "O", "O", "O", "O", "O", "O", "O", "O", "O", "O", "O", "O", "O", "Nb", "Nb", "Nb", "Nb", "Nb", "Nb", "Nb", "Nb", "Nb", "Nb", "Nb", "Ag", "Ag", "Ag", "Ag", "Ag", "Ag", "Ag", "Ag", "Ag", "Ag", "Ag", "O", "O", "O", "O", "O", "O", "O", "O", "O", "O", "O", "O", "O", "O", "O", "O", "O", "O", "O", "O", "O", "O", "O", "O", "O", "O", "O", "O", "O", "O", "O", "O", "O", "O", "O", "O", "O", "O", "O", "Ta", "Ta", "Ta", "Ta", "Ta", "Ta", "Ta", "Ta", "Ta", "Ta", "Ta", "Ta", "Ta", "Ag", "Ag", "Ag", "Ag", "Ag", "Ag", "Ag", "Ag", "Ag", "Ag", "Ag", "Ag", "Ag"], "cell": [[5.555, 0.0, 0.0], [0.0, 5.555, 0.0], [0.0, 0.426153, 47.17186]], "positions": [[1.17587, 2.018051, 46.962344], [1.192891, 1.581412, 7.648283], [1.148655, 1.625409, 15.518234], [3.970391, 1.196088, 8.083479], [3.927243, 1.163524, 15.947216], [1.595746, 4.790414, 46.962815], [1.584609, 4.358912, 7.648283], [1.628649, 4.402843, 15.518157], [4.362109, 3.973588, 8.083479], [4.405174, 3.94093, 15.94711], [0.290475, 0.060587, 1.968196], [0.306231, 5.60818, 9.832351], [0.28372, 5.646803, 17.694115], [2.48772, 2.846539, 1.967197], [2.471269, 2.83068, 9.832351], [2.494009, 2.869725, 17.69411], [1.155489, 1.613966, 4.145777], [1.192891, 1.581412, 12.016419], [1.147472, 1.630716, 19.869325], [3.930035, 1.164428, 3.720787], [3.970391, 1.196088, 11.581224], [3.923209, 1.165535, 19.449011], [1.612598, 4.40803, 4.145882], [1.584609, 4.358912, 12.016419], [1.630054, 4.408066, 19.870026], [4.39581, 3.922945, 3.726181], [4.362109, 3.973588, 11.581224], [4.409231, 3.943186, 19.449582], [5.25773, 5.503387, 5.898682], [5.248769, 5.50182, 13.765292], [3.073025, 2.721499, 5.897073], [3.083731, 2.72432, 13.765292], [3.070088, 2.750543, 21.622854], [0.00788, -0.134212, 0.005109], [0.0, 5.555, 7.865881], [0.031412, 5.388472, 15.731627], [2.7775, 2.7775, 7.865881], [2.745552, 2.611052, 15.73169], [-0.176635, 5.520149, 3.908715], [0.0, 5.555, 11.798822], [0.036085, 5.390315, 19.656576], [2.599272, 2.807711, 3.957016], [2.7775, 2.7775, 11.798822], [2.741589, 2.612675, 19.656696], [2.736027, 5.50354, 1.961326], [2.779173, 5.509127, 9.832351], [2.83968, 5.393165, 17.69705], [5.482604, 2.643419, 1.967603], [5.553327, 2.731627, 9.832351], [5.491828, 2.615153, 17.69716], [2.734167, 5.636908, 5.911934], [2.775827, 5.600873, 13.765292], [-0.054834, 2.789547, 5.921488], [0.001673, 2.823373, 13.765292], [-0.033622, 2.791635, 21.638708], [1.221102, 1.575645, 23.378327], [1.22009, 1.719949, 31.236974], [1.219591, 1.851179, 39.09559], [3.993338, 1.237624, 23.80291], [3.99759, 1.385361, 31.672054], [3.996581, 1.515062, 39.530523], [3.959307, 1.186441, 0.214875], [1.555601, 4.352574, 23.37736], [1.55741, 4.497449, 31.236974], [1.558151, 4.628856, 39.097075], [4.338483, 4.015528, 23.802757], [4.33491, 4.162861, 31.672054], [4.336193, 4.292439, 39.531911], [4.365397, 3.96195, 0.216587], [0.303748, 5.608216, 25.556595], [0.307633, 5.751686, 33.419182], [0.306553, 5.885067, 41.279079], [2.473344, 2.831294, 25.556694], [2.469867, 2.974186, 33.419182], [2.471173, 3.103622, 41.280188], [1.55975, 1.311103, 27.738927], [1.55741, 1.450923, 35.60139], [1.564074, 1.572499, 43.463175], [4.337357, 1.650492, 27.306058], [4.33491, 1.785511, 35.16631], [4.338651, 1.916602, 43.030327], [1.217732, 4.088852, 27.739294], [1.22009, 4.228423, 35.60139], [1.211877, 4.347803, 43.458202], [3.995065, 4.427768, 27.306096], [3.99759, 4.563011, 35.16631], [3.992561, 4.695688, 43.026096], [5.261938, 5.529037, 21.622685], [5.248686, 5.682056, 29.488445], [5.247367, 5.817248, 37.348519], [5.25081, 5.947637, 45.208943], [3.083783, 2.904449, 29.48848], [3.085133, 3.039748, 37.348519], [3.077465, 3.182711, 45.212252], [0.000343, 5.599697, 23.588527], [0.0, 5.718905, 31.454514], [-0.000188, 5.849114, 39.314225], [2.779611, 2.821709, 23.589165], [2.7775, 2.941405, 31.454514], [2.777075, 3.071609, 39.314957], [2.746694, 2.655066, 0.005557], [-0.000397, 5.65225, 27.522139], [0.0, 5.784467, 35.38385], [0.006355, 5.896637, 43.246319], [2.776157, 2.874542, 27.522495], [2.7775, 3.006967, 35.38385], [2.785319, 3.122745, 43.24646], [2.768457, 5.6181, 25.55887], [2.76983, 5.751686, 33.419182], [2.771066, 5.879426, 41.277641], [0.008975, 2.841307, 25.559039], [0.00767, 2.974186, 33.419182], [0.008637, 3.099534, 41.27756], [2.812318, 5.567869, 21.638842], [2.785333, 5.683438, 29.489028], [2.78517, 5.817248, 37.348519], [2.798772, 5.92248, 45.201286], [5.546839, 2.906098, 29.489071], [5.54733, 3.039748, 37.348519], [5.531964, 3.131733, 45.19565]]}}, "run_times": ["r²SCAN relaxation of a strained layer in the DFT code, 4 runs (20 atoms): 25 to 52 s each on 16 vCPUs (AMD EPYC, Intel Xeon).", "r²SCAN bands and permittivity of a strained layer in the DFT code, 2 runs (20 atoms): 60 to 178 s each on 16 vCPUs (AMD EPYC, Intel Xeon).", "r²SCAN, HSE06, dielectric-dependent hybrid and spin–orbit levels of a strained layer in the DFT code, 2 runs (20 atoms): 111 to 115 s each on 16 vCPUs (AMD EPYC).", "r²SCAN relaxation of the superlattice (120 atoms): 592 s on 16 vCPUs (Intel Xeon)."]}